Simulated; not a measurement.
{"formula": "MnB2O4", "space_group": "C2/c", "property": "magnetic ground state among collinear orders", "method": {"name": "r²SCAN+U (U = 1.7 eV on Mn)", "program": "dft", "known_error": "On oxides and halides with a U in our tests, it told rightly whether a magnet has a net moment or is an antiferromagnet in 158 of 184, missed measured ordered moments by 0.3 μB on average, and gave an order to 10 of 11 that really have none. Its competing phases and elements may have used any of our builds. Put on one zero, their energies agreed within 0.13 meV per atom in nine of ten, but about one magnetic run in fifty ended in another state."}, "notes": ["The moments are spins alone, and a site's is that within a sphere whose radius is about 0.4 of its atom's shortest bond.", "In our tests on oxides of divalent Mn or Ni, the gap in r²SCAN with a U was mostly too narrow, by up to 1.8 eV."], "caution": "Some of these results are doubtful; see the notes after them.", "values": {"magnetic_order": "antiferromagnetic", "kind_of_order_is_decided_in_this_method": true, "net_moment_μB_per_formula_unit": 0.0, "site_moments_μB": {"Mn": [4.25, -4.25]}, "list_of_orders": [{"order": "the ground state's order (spins opposed in all of the Mn–Mn pairs at 3.08 Å, all at 4.32 Å and none at 4.71 Å)", "energy_meV_per_magnetic_atom": -22}, {"order": "spins opposed in all of the Mn–Mn pairs at 3.08 Å, none at 4.32 Å and half at 4.71 Å", "energy_meV_per_magnetic_atom": -21}, {"order": "spins opposed in all of the Mn–Mn pairs at 3.08 Å, all at 4.32 Å and all at 4.71 Å", "energy_meV_per_magnetic_atom": -21}, {"order": "spins opposed in half of the Mn–Mn pairs at 3.08 Å, half at 4.32 Å and half at 4.71 Å", "energy_meV_per_magnetic_atom": -13.7}, {"order": "parallel spins", "energy_meV_per_magnetic_atom": 0}]}, "structure": {"cell": {"a": 9.625, "b": 5.806, "c": 4.451, "beta": 108.15}, "sites": [["Mn", "4e", 0, 0.1756, 0.25], ["B", "8f", 0.1921, 0.392, 0.886], ["O", "8f", 0.145, 0.422, 0.5471], ["O", "8f", 0.1466, 0.1574, 0.971]], "relaxed_in": "r²SCAN+U (U = 1.7 eV on Mn)", "starting_structure": "a calculated one from the Open Quantum Materials Database"}, "ground_state": {"method": "r²SCAN+U", "program": "dft", "energy_above_hull_meV_per_atom": 27}, "notes_on_the_results": {"notes": ["By their coarse meshes of k-points, the list's energies can be several meV off.", "Another structure of this formula, one from the Materials Project in space group P2_1/c, lies 7 meV per atom below the crystal.", "Spins are opposed in all of the Mn–Mn pairs at 3.02 Å and in all at 4.37 Å. The spins form alternating (1 0 −1) layers, 2.2 Å apart.", "This is the lowest state found from ten collinear starts. The list's distances and energies, per Mn, are from rougher runs with fewer k-points, on the structure relaxed from parallel spins. With the two compared states relaxed and with the full k-points, this state lies 25 meV per Mn below parallel spins. The list leaves out further states, from −13.0 up."]}}